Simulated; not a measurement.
{"formula": "La2Te4O11", "space_group": "C2/c", "property": "Seebeck coefficient against doping and temperature", "of": {"carriers": "holes"}, "method": {"name": "Boltzmann equation at a constant relaxation time, on r²SCAN's bands with spin–orbit coupling", "program": "The DFT code and BoltzTraP2 26.3.1", "known_error": "In our only tests with gaps over 1 eV in r²SCAN, on three oxides and TiCoSb, whose gaps reach 2.2 eV, it fell short of all 14 measured coefficients, typically by a third. Our checks add no k-points between the lines that a note describes, so a value can occasionally be off by several times what they show, above all where many bands cross near an edge, as in a supercell."}, "notes": ["Each mass is that of one parabolic band with as many holes and the same conductivity or Seebeck coefficient.", "The values without an axis are for grains of all orientations side by side. In so low a symmetry the axes are the conductivity's principal ones, which are found anew at each doping and temperature.", "While one sign of carrier conducts, the coefficient depends on how the relaxation time changes with energy, and not on its length. The second set of values has scattering in proportion to the density of states, which in doped crystals missed measurements by more, nearly always falling short, and sometimes had the wrong sign.", "The highest power factor is sought among the dopings of 10¹⁷ to 10²¹ per cm³ that give the coefficient the carriers' own sign, and leave the Fermi level within 0.5 eV of the gap.", "Doping only moves the Fermi level in the static crystal's bands, which is crude at 10²¹ per cm³. Phonon drag and polarons are left out, and whether the crystal can be so doped or so heated isn't calculated.", "The remaining notes are on the crystal's structure and ground state.", "The gap in r²SCAN is typically 20 to 30% too narrow, by our tests."], "values": {"net_doping_per_cm3": [1e+18, 1e+19, 1e+20, 1e+21], "seebeck_coefficient_microvolt_per_K": {"300 K": [585, 387, 196, 45], "600 K": [677, 479, 284, 112], "900 K": [735, 537, 340, 156]}, "seebeck_coefficient_with_scattering_by_density_of_states_microvolt_per_K": {"300 K": [532, 334, 144, -26], "600 K": [617, 419, 222, 43], "900 K": [675, 477, 280, 95]}, "seebeck_coefficient_by_axis_microvolt_per_K": {"best conducting": {"300 K": [582, 385, 193, null], "600 K": [676, 478, 282, null], "900 K": [734, 535, 339, null]}, "second": {"300 K": [587, 390, 200, 59], "600 K": [678, 480, 284, 104], "900 K": [727, 529, 331, 141]}, "third": {"300 K": [590, 393, 202, 42], "600 K": [682, 483, 288, 117], "900 K": [754, 556, 360, 185]}}, "conductivity_over_relaxation_time_1e18_per_ohm_m_s": {"300 K": [0.014, 0.14, 1.3, 7.0], "600 K": [0.0083, 0.082, 0.79, 5.3], "900 K": [0.0055, 0.054, 0.53, 4.1]}, "conductivity_over_relaxation_time_by_axis_1e18_per_ohm_m_s": {"best conducting": {"300 K": [0.025, 0.25, 2.3, null], "600 K": [0.015, 0.15, 1.4, null], "900 K": [0.0096, 0.096, 0.93, null]}, "second": {"300 K": [0.01, 0.1, 0.99, 6.0], "600 K": [0.0065, 0.065, 0.62, 4.3], "900 K": [0.0042, 0.042, 0.41, 3.2]}, "third": {"300 K": [0.0058, 0.058, 0.56, 3.2], "600 K": [0.0036, 0.036, 0.34, 2.3], "900 K": [0.0025, 0.025, 0.24, 2.0]}}, "fermi_level_below_the_valence_band_top_eV": {"300 K": [-0.11, -0.05, 0.01, 0.12], "600 K": [-0.3, -0.18, -0.06, 0.09], "900 K": [-0.51, -0.33, -0.15, 0.05]}, "conductivity_mass_in_electron_masses": {"300 K": [2.1, 2.1, 2.2, 4.0], "600 K": [3.4, 3.4, 3.6, 5.3], "900 K": [5.2, 5.2, 5.3, 6.8]}, "seebeck_mass_in_electron_masses": {"300 K": [2.0, 2.0, 2.0, 1.5], "600 K": [2.1, 2.1, 2.1, 2.1], "900 K": [2.2, 2.2, 2.2, 2.2]}, "highest_power_factor_over_relaxation_time_1e10_W_per_m_K2_s": {"300 K": 5.1, "600 K": 8.2, "900 K": 10}, "doping_at_that_power_factor_per_cm3": {"300 K": 1e+20, "600 K": 4e+20, "900 K": 7e+20}, "seebeck_coefficient_at_that_power_factor_microvolt_per_K": {"300 K": 167, "600 K": 180, "900 K": 184}, "gap_of_these_bands_eV": 3.84}, "structure": {"cell": {"a": 12.864, "b": 5.318, "c": 16.556, "beta": 105.32}, "sites": [["La", "8f", 0.1184, 0.2453, 0.038], ["Te", "8f", 0.1177, 0.2278, 0.7019], ["Te", "8f", 0.1324, 0.2203, 0.3723], ["O", "4e", 0, 0.651, 0.25], ["O", "8f", 0.0261, 0.0968, 0.6026], ["O", "8f", 0.075, 0.3754, 0.4527], ["O", "8f", 0.1443, 0.4508, 0.1717], ["O", "8f", 0.2066, 0.0389, 0.9411], ["O", "8f", 0.2513, 0.4281, 0.3722]], "relaxed_in": "r²SCAN", "starting_structure": "a measured one from the Crystallography Open Database"}, "ground_state": {"method": "r²SCAN", "program": "dft", "energy_above_hull_meV_per_atom": 0, "magnetic_order": "none"}, "notes_on_the_results": {"notes": ["The bands have a gap of 3.84 eV, against a gap of 3.87 eV without spin–orbit coupling. r²SCAN puts empty f bands too low and filled ones too high, so these results would be unreliable if the narrow f bands of La lay near a band edge, which this calculation doesn't tell.", "The sums count the calculated bands' states within 1.2 eV of the band edges, with BoltzTraP2's limit on the Fermi function's argument (fd._FD_XMAX) set to 60. For the second set, our script finds the mean squared velocity at each energy in bins of 0.005 meV, on up to eight randomly shifted k-meshes.", "BoltzTraP2 interpolated the bands from 652 k-points that symmetry leaves distinct, and misses further points near the edges by about 1 meV. The crystal's lattice planes lie up to 16.0 Å apart, so each k-point near a band edge was put on a line of 16 across the zone, at right angles to those planes. As a check, the sums were repeated with lines of half as many, and with a Fourier series that is smoother from one line to the next, each time with other random shifts. That changes the given tables of Seebeck coefficients and conductivities by 5% or less, with a coefficient's size taken as at least 86 μV/K and at most 500. Any that it changes by over 5%, or doesn't give, is null, as is an axis's coefficient wherever its conductivity is. So is any mass or power factor that rests on one, or itself changes by over 10%, or whose best doping isn't settled."]}, "run_times": {"this_property": ["r²SCAN+SOC single point with band energies, 4 runs (34 atoms, 25 k-points): from 29 s (bands at 28 k-points) to 1.9 min (bands at 58 k-points) on 16 vCPUs, summing to 4.7 min.", "r²SCAN+SOC single point with band energies, 5 runs (34 atoms, 25 k-points): from 4.5 min to 8.3 min (both of those: bands at 109 k-points) on 16 vCPUs (Intel Xeon), summing to 33 min.", "BoltzTraP2, band interpolation and Boltzmann transport, 3 runs (34 atoms, 26 bands): from 20 s (332 irreducible k-points) to 41 s (652 irreducible k-points) on 4 vCPUs (AMD EPYC), summing to 95 s.", "Together these used 10 vCPU-hours."]}}